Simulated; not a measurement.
{"formula": "Y2RhIrB2N2", "space_group": "P-4m2", "property": "Mössbauer parameters", "of": {"nucleus": "193Ir"}, "method": {"name": "r²SCAN", "program": "dft", "known_error": "These runs use's own PAW data, which differ from the ground state's."}, "notes": ["Spin–orbit coupling is left out, which can move the gradients at and beside Ir. In our tests it moved some heavy elements' by next to nothing, and Bi's in Bi₂Se₃ by over half."], "structure": {"cell": {"a": 3.708, "c": 7.442}, "sites": [["Y", "2g", 0, 0.5, 0.3373], ["Rh", "1a", 0, 0, 0], ["Ir", "1b", 0.5, 0.5, 0], ["B", "2g", 0, 0.5, 0.8445], ["N", "2g", 0, 0.5, 0.6436]], "relaxed_in": "r²SCAN", "starting_structure": "a calculated one from the Open Quantum Materials Database"}, "values": {"sites": {"Ir": {"isomer_shift_mm_per_s": 0.93, "quadrupole_splitting_mm_per_s": 6.38, "Vzz_1e21_V_per_m2": 41.4, "asymmetry": 0, "Vzz_axis": "along c"}}}, "ground_state": {"method": "r²SCAN", "program": "dft", "energy_above_hull_meV_per_atom": 0, "magnetic_order": "none"}, "notes_on_the_results": {"notes": ["The parameters are for atoms at rest. Velocities are for the γ ray of 73 keV. The splitting has the sign of eQVzz, for the ground level's tabulated quadrupole moment Q of +751 mb (Stone, IAEA, INDC(NDS)-0833, 2021).", "By Löwdin's projections in the DFT code, Ir's d orbitals hold 7.90 electrons, and dxy + dx²−y² − (dxz + dyz)/2 − dz² is −0.16, with z along the axis of Vzz. These counts move charge from anions to cations, so they compare only between sites with like neighbours, and to about 0.03 electron. A positive imbalance makes Vzz more positive, but uneven p orbitals, which aren't counted, often outweigh it.", "The isomer shift is against Ir metal, from the density at the nucleus by a straight line that is fitted to the measured shifts of 7 sites. So few sites make the known error itself unsure, and five of them are complex ions, which we calculated in salts of our own choice."]}, "run_times": {"this_property": ["r²SCAN single point with electric field gradients (8 atoms, 3,872 k-points): 2.3 min on 4 vCPUs (Intel Xeon).", "r²SCAN single point with electric field gradients on a coarser k-mesh as a check (8 atoms, 1,728 k-points): 19 s on 4 vCPUs (Intel Xeon).", "r²SCAN single point (8 atoms, 968 k-points): 28 s on 4 vCPUs (AMD EPYC).", "Together these used 12 vCPU-minutes."]}}